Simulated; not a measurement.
{"formula": "CaRh3Sn2", "space_group": "P6/mmm", "property": "Bader charges", "method": {"name": "r²SCAN, with Bader's analysis of the density", "program": "our DFT code", "known_error": "In our tests on over 100 crystals, our DFT code's and VASP's mean charges of an element differed by 0.01 e in the median, and by about 0.3 e at most, in perchlorates, where our DFT code's match a calculation with all the electrons."}, "notes": ["A Bader charge is not an oxidation state: in a salt it's usually smaller, and in an alloy it also counts how the atoms share the space.", "Our own script averages the atoms' charges, and gives any maximum of the density on a bond between two like atoms of a non-metal or metalloid to those atoms.", "Electrons between the atoms, as in an electride, count as an atom's unless the density has a maximum there.", "The values leave out spin–orbit coupling."], "structure": {"cell": {"a": 5.829, "c": 4.025}, "sites": [["Ca", "1a", 0, 0, 0], ["Rh", "3g", 0.5, 0, 0.5], ["Sn", "2c", "1/3", "2/3", 0]], "relaxed_in": "r²SCAN", "starting_structure": "a calculated one from the Open Quantum Materials Database"}, "values": {"mean_charges_e": {"Ca": 1.47, "Rh": -0.76, "Sn": 0.4}, "mean_basin_volumes_Å3": {"Ca": 14.9, "Rh": 22.0, "Sn": 18.8}}, "ground_state": {"method": "r²SCAN", "program": "our DFT code", "energy_above_hull_meV_per_atom": 30, "magnetic_order": "none"}, "notes_on_the_results": {"notes": ["The remaining notes are on the crystal's structure and ground state.", "The crystal lies 30 meV per atom above another structure of this formula, one from Alexandria in space group P6mm."]}, "run_times": {"this_property": ["Our DFT code, r²SCAN single point with Bader charges (6 atoms, 972 k-points): 18 s on 4 vCPUs (AMD EPYC)."]}}